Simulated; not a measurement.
{"formula": "La2Rh4CuGa3", "space_group": "P-4m2", "property": "optical response and colour of a metal", "method": {"name": "r²SCAN", "program": "dft", "known_error": "In our tests on 21 metals, its reflectance near 633 nm missed the measured one by 4 percentage points in the median, but by 19 to 28 in copper, TiN and AuAl₂, and in an earlier test by 38 in VN."}, "notes": ["The spectrum is that of independent particles, without local fields or spin–orbit coupling. The free electrons' damping isn't calculated, but taken as 0.1 eV. The transitions between bands are smeared by 0.1 eV, and their lifetimes, which would smooth peaks and dips, are left out.", "A reflectance is a flat surface's at normal incidence, and the colour is that of its mirror reflection in daylight. They and ε are means over polarisations. The film is free-standing and has that mean ε, and the sunlight is AM1.5G. The sphere is far smaller than the wavelength, and a value for a range is a mean over photon energy. The dip is the lowest clear local minimum from 390 to 750 nm, and its place is only rough.", "r²SCAN misplaces the f levels of La, so the transitions from or to them are unreliable.", "The lowest plasmon is taken as the first energy at which ε₁ rises through zero with an ε₂ under 2, or under 5 if that zero is sharp. The strongest peak of energy loss can lie far higher. Over 8 eV ε₁ often grazes zero, so the plasmon can be many eV wide, and another zero could have counted. Its energy hasn't been tested against measurement."], "values": {"unscreened_plasma_energy_of_free_electrons_eV": 3.04, "least_unscreened_plasma_energy_over_polarisations_eV": 2.04, "polarisation_of_plasmon_and_onset": "across c", "lowest_plasmon_eV": 13.02, "interband_onset_eV": null, "reflectance_percent": {"450 nm": 51, "550 nm": 58, "633 nm": 58, "650 nm": 57}, "permittivity_at_633_nm": {"ε1": -1.5, "ε2": 25}, "dip_in_reflectance": {"wavelength_nm": 440, "reflectance_percent": 50}, "interband_ε2": {"0.5 eV": 73, "0.75 eV": 42, "1 eV": 35, "1.25 eV": 33, "1.5 eV": 27, "2 eV": 24, "3 eV": 15, "5 eV": 5.4}, "plasmonic_quality_−ε1/ε2_at_633_nm": 0.06, "colour_CIELAB": {"L*": 80, "a*": -1, "b*": 5, "C*": 5}, "sunlight_absorbed_by_an_opaque_piece_percent": 41, "daylight_through_a_10_nm_film_percent": 22, "width_of_hyperbolic_range_eV": 0.0, "absorption_of_a_small_sphere_in_water_um2_per_um3": {"400 to 700 nm": 15, "700 to 1350 nm": 4.9}, "mean_interband_ε2_from_800_to_2500_nm": 38}, "structure": {"cell": {"a": 4.279, "c": 10.112}, "sites": [["La", "2g", 0, 0.5, 0.2473], ["Rh", "1a", 0, 0, 0], ["Rh", "1b", 0.5, 0.5, 0], ["Rh", "2g", 0, 0.5, 0.6316], ["Cu", "1c", 0.5, 0.5, 0.5], ["Ga", "1d", 0, 0, 0.5], ["Ga", "2g", 0, 0.5, 0.8775]], "relaxed_in": "r²SCAN", "starting_structure": "a calculated one from the Alexandria database"}, "ground_state": {"method": "r²SCAN", "program": "dft", "energy_above_hull_meV_per_atom": 41, "magnetic_order": "none"}, "notes_on_the_results": {"notes": ["The free electrons' plasma energy is 3.04 eV (3.4 across c and 2.0 along c). The plasmon is given for light polarised across c, where the crystal conducts best. That polarisation's ε₁ first rises through zero at 0.92 eV, but with an ε₂ of 30 that is too damped to count as a plasmon. The lowest zero that is sharp, or has little loss, is the plasmon at 13.02 eV.", "For light polarised across c, the ε₂ of the transitions between bands is already over 1 at 0.3 eV, the lowest energy that is looked at, so no onset is given. A clear window, in which it stays under 1 just above the plasmon, is looked for only where the plasmon lies under 5 eV.", "At 633 nm, depending on the polarisation, it reflects 60% across c and 54% along c, a contrast of 6 points.", "The absorption of a small sphere of it in water has no strong, clear peak between 0.5 and 5 eV, but rises to 94 μm² per μm³ by 5 eV. The sphere's plasmon needs ε₁ near −3.5 and a small ε₂.", "From 5.92 eV to 7.96 eV, ε₁ is negative for one polarisation and positive for another, and that is the widest of several such stretches. But to count as hyperbolic it has to be larger in size than ε₂ in both, and no such range is 0.05 eV wide. Within that stretch it comes nearest at 6.80 eV, where ε is 0.72 + 3.9i across c and −0.66 + 3.6i along c."]}, "run_times": {"this_property": ["r²SCAN single point with independent-particle optics (10 atoms, 294 k-points, 147-point k-mesh for the optics, 177 bands, k·p interpolation between the k-points): 2.5 min on 4 vCPUs (AMD EPYC)."]}}